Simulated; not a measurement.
{"property": "adsorption energy", "adsorbate": "HNEt2", "adsorbate_name": "diethylamine", "adsorbate_formula": "C4H11N", "surface": "bare Ru(0001)", "series": ["Adsorption of the secondary amines on bare Ru(0001), changing the alkyl groups", "Adsorption of HNEt2 on the close-packed faces of bare metals, changing the metal", "Adsorption of HNEt2 on the metals, nitrides and oxides that meet in selective deposition, changing the surface", "Adsorption of HNEt2 on Ru(0001), changing how the surface is ended"], "definition": "The energy of the slab with one adsorbate, less those of the relaxed clean slab and the free adsorbate, so that a negative one means binding. It has no zero-point, thermal or spin–orbit term.", "method": "Plane-wave PAW DFT, with a dipole correction and Gaussian smearing of 0.2 eV, extrapolated to none. r²SCAN+rVV10 relaxed the slabs at a cutoff of 570 eV with a shifted 2×2 mesh, and their energies are single points with a shifted 3×3 mesh. rev-vdW-DF2 and vdW-DF2 each relaxed the lowest structure and its references again, with no search of its own (so a looser form may be lower in it) and with the slab scaled to its own lattice, at 510 eV (570 for vdW-DF2). The free adsorbate is in a box, at Γ with 0.01 eV of smearing, relaxed from a conformer that the learned potential OrbMol chose. The DFT code's cutoffs are the middle of a smooth edge, and its single points have its search for lower electronic states. The slab's runs have no spin.", "slab": "The slab was cut from the bulk crystal, with 4 atomic layers. The lowest 2 are held at the bulk's places. Its cell has 64 Ru, and one adsorbate on one side, which is 0.99 per nm².", "search": "The learned potential PET-MAD with D3 and another learned potential proposed poses from 240 starts and 48 further moves. DFT took a few steps in 10 trials, and went on to relax 4. The search was for the whole molecule, and didn't look for its reactions, whose products may lie much lower. Starts were put in contact, so a barrier may lie between the gas and a structure here.", "known_errors": "Against 16 measured energies of NH₃ and small organic molecules on Cu, Ag, Au and Pt, r²SCAN+rVV10 failed our check. It missed them by 0.22 eV on average (31% of their mean), always binding too strongly, and changes between like cases by 0.22 eV (42%). The other methods' errors in the energies were 11% in rev-vdW-DF2, 34% in vdW-DF2 and 55% in RPBE (4 cases). Against the RPA on its own structures, on Cu, Ru, Mo and TiN, r²SCAN+rVV10 bound molecules more strongly by 0.42 eV on average (44%, in 38 cases), and atoms and radicals by 0.45 eV (12%, in 17). rev-vdW-DF2 did so by 21% and 13%. In 70 random cases, two searches that were at least as thorough as this one differed by over 0.05 eV in five (by up to 1.2 eV, or about 50%), and in a sixth only one of them found a minimum with the molecule whole. So a lower structure is missed in a few per cent or more. In 25 cases, 1.3 to 2 times the area moved the energy by 0.02 eV on average (1%), and 0.19 at most. On ten metallic faces two more held layers moved CO's and O's energies by 0.06 eV on average (2%), and by 0.13 at most.", "adsorption_energy_eV": {"r²SCAN+rVV10": -1.65, "rev-vdW-DF2": -1.44, "vdW-DF2": -1.02}, "agreement": "The 3 functionals agree on the sign. They span 0.63 eV, or 38% of r²SCAN+rVV10's value.", "log10_of_the_desorption_rate_per_s": {"about": "Only an estimate, which takes the binding energy for the barrier. Its prefactor of 1e16 per second is assumed, and could be off by two or three powers of ten. Each 0.1 eV of error in the energy is about another, and r²SCAN+rVV10 mostly binds too strongly, so the true rate is probably higher, and may lie outside the range. A reaction may come first.", "150 °C": {"r²SCAN+rVV10": -4, "range_over_the_functionals": [-4, 4]}, "300 °C": {"r²SCAN+rVV10": 1, "range_over_the_functionals": [1, 7]}}, "in_r²SCAN+rVV10": {"geometry": {"about": "A bond here is a distance within 0.4 Å of the sum of two covalent radii, or 0.3 Å with H.", "binding": "Its N is bonded to 1 Ru of the surface.", "bonds_to_the_surface": {"adsorbate N (which had bonds to 2 C and 1 H) to surface Ru": {"ang": [2.24], "bond_index_ICOBI": [0.34]}}, "height_of_its_lowest_N_over_the_outermost_Ru_ang": 2.3, "its_most_changed_bonds_free_and_adsorbed_ang": {"C–N": [[1.455, 1.488], [1.455, 1.482]], "C–H": [[1.105, 1.093], [1.093, 1.104], [1.095, 1.101], [1.105, 1.099]]}, "angles_free_and_adsorbed_deg": {"at its bonded N": [[109.0, 109.0, 113.2], [106.4, 106.8, 113.5]]}, "largest_move_in_the_slab_but_for_H_ang": {"Ru": 0.07}, "shortest_distance_to_its_periodic_images_ang": 6.35}, "parts_of_the_energy_eV": {"straining_the_slab": 0.06, "straining_the_adsorbate": 0.15, "between_its_periodic_images_without_the_slab": 0.0, "joining_the_two_in_those_shapes": -1.86}, "rVV10's_term_within_the_whole_eV": -0.55, "bader_charges_e": {"net_on_the_adsorbate's_atoms": 0.09, "at_its_closest_bonds_before_and_after": {"adsorbate N (which had bonds to 2 C and 1 H)": [-1.04, -1.03], "surface Ru": [-0.06, 0.12]}}, "dipole_of_the_free_adsorbate_debye": 0.85, "work_function_clean_and_covered_eV": [5.15, 3.83], "d_band_centre_of_the_clean_site_from_the_fermi_level_eV": {"Ru": -1.59}, "other_relaxed_structures": [{"binding": "Its N is bonded to 1 Ru of the surface.", "closest_bonds": ["adsorbate N (which had bonds to 2 C and 1 H) to surface Ru, 2.24 Å"], "energy_from_the_same_zero_eV": -1.61}, {"binding": "2 of its H are each bonded to 1 Ru of the surface.", "closest_bonds": ["adsorbate H (which had bonds to 1 C) to surface Ru, 2.00 Å", "adsorbate H (which had bonds to 1 C) to surface Ru, 2.00 Å"], "energy_from_the_same_zero_eV": -1.14}], "structure": {"about": "In Å, from the slab's nearest atom, with z along the outward normal.", "cell_ang": [[10.788, 0.0, 0.0], [-5.394, 9.343, 0.0], [0.0, 0.0, 27.0]], "adsorbate": ["C 0.88 -1.14 4.33", "C 0.42 -1.24 2.88", "N 0.16 0.07 2.23", "C -0.84 0.90 2.96", "C -2.17 0.21 3.16", "H 1.75 -0.50 4.42", "H 0.10 -0.76 4.99", "H 1.16 -2.14 4.68", "H 1.21 -1.73 2.29", "H -0.47 -1.86 2.77", "H 1.04 0.59 2.25", "H -0.97 1.81 2.37", "H -0.42 1.20 3.92", "H -2.91 0.92 3.50", "H -2.54 -0.24 2.22", "H -2.11 -0.61 3.88"], "nearest_atoms_of_the_slab": ["Ru 0.00 0.00 0.00", "Ru -2.72 0.00 -0.07", "Ru 1.36 -2.35 -0.08", "Ru -1.36 2.36 -0.08", "Ru 2.73 0.01 -0.08", "Ru 1.37 2.36 -0.08", "Ru -1.36 -2.36 -0.08", "Ru -4.05 -2.34 -0.07", "Ru -5.40 0.00 -0.07", "Ru 4.04 -2.33 -0.07", "Ru -4.04 2.34 -0.07", "Ru 0.00 4.67 -0.07"]}}, "as_the_other_functionals_relaxed_it": {"rev-vdW-DF2": {"lattice_longer_by_percent": 0.5, "bond_from_its_N_to_Ru_ang": 2.25}, "vdW-DF2": {"lattice_longer_by_percent": 3.6, "bond_from_its_N_to_Ru_ang": 2.39}}, "orbital_levels_from_the_vacuum_eV": {"about": "An empty level within 1.2 eV of the vacuum is left out.", "r²SCAN+rVV10": {"free_adsorbate": {"highest_filled": -5.28}}}, "runs_below": "They are those on the slab with its adsorbate, and any that ran out of memory. The references' had like inputs, and are left out with their warnings. The first steps were stopped after six on purpose, which the DFT code can call a failure.", "run_times": ["relaxations with a learned potential, and not DFT (80 atoms): 28 s on one shared H100.", "search for poses with the learned potential PET-MAD-S 1.6.0 and D3 (80 atoms): 749 s on 16 vCPUs (Intel Xeon).", "r²SCAN+rVV10 first steps from several poses in the DFT code, 3 runs (80 atoms): 619 to 1,154 s each on 8 vCPUs (AMD EPYC).", "r²SCAN+rVV10 relaxation, 3 runs (80 atoms): 72 to 379 s each on 8 vCPUs (AMD EPYC).", "r²SCAN+rVV10 single point, 4 runs (80 atoms): 276 to 732 s each on 8 vCPUs (AMD EPYC).", "rev-vdW-DF2 relaxation (80 atoms): 131 s on 8 vCPUs (AMD EPYC).", "rev-vdW-DF2 single point (80 atoms): 85 s on 8 vCPUs (AMD EPYC).", "vdW-DF2 relaxation (80 atoms): 342 s on 8 vCPUs (AMD EPYC).", "vdW-DF2 single point (80 atoms): 105 s on 8 vCPUs (AMD EPYC)."]}